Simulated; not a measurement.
{"material": "P-3m1 La₂O₃(0001) on monolayer MoTe₂", "what": "A dielectric film's permittivity, and the inverse capacitance of its ideal interface, calculated in r²SCAN+rVV10", "check_against_measurements": "The interface capacitance from this method failed its check against measurements, so it is only an ideal, abrupt interface's and shouldn't be taken for a real device's. On six measured capacitors it did worse than guessing, being about 60 m²/F too low for two of amorphous Al₂O₃, for which sapphire stood in, and from 7 too low to 9 too high for the others. The permittivities were far better than guessing, but also missed the bars that were set beforehand: the static one through a few crystals with soft modes, and the electronic one narrowly.", "cell": {"method": "Both lattices are from r²SCAN+rVV10 in VASP, and the channel is strained to fit the film. This is the pair's smallest fit, whose faces needn't be those that would grow. The learned potential PET-MAD, with D3's dispersion, relaxed 32 placings and chose the endings and how the two lie, on a thicker channel that was then cut to one layer. r²SCAN+rVV10 in our DFT code then relaxed the stack to 0.01 eV/Å, within any symmetry that it nearly had, and with the channel's furthest plane of atoms held where that potential left it. The DFT runs have no spin. It wasn't searched for unstable modes, and nothing tests whether the two would react.", "film": {"bulk_lattice_lengths_A": [3.924, 3.924, 6.077], "atoms": 140, "thickness_between_outer_atoms_A": 22.5, "plane_at_the_interface_before_relaxing": "7 O"}, "channel": {"bulk_lattice_lengths_A": [3.546, 3.546, 14.239], "atoms": 27, "thickness_between_outer_atoms_A": 3.7, "plane_at_the_interface_before_relaxing": "9 Te", "strain_in_the_plane": "−2.4% and −2.4%"}, "shortest_distance_across": "3.32 Å, from the channel's Te to the film's O"}, "warnings": ["The film meets the channel with a bare cut of its crystal, whose atoms lack neighbours. A real, passivated face may lie further off, and each Å of vacuum adds 11.3 m²/F."], "definitions": "The permittivity is along the film's normal. For a film of thickness t, 1/C per area is t/(ε ε₀) plus this one interface's inverse capacitance, and a capacitor's other interface adds its own. t counts from where the film would begin if all its atoms had the density of its middle, and each Å by which that plane is moved into the film adds 11.29/ε m²/F. A negative value only means that the film acts thinner than t. The added oxide thickness is the same quantity in Å of SiO₂. The channel's quantum capacitance is left out, and is a further term in series, which can be far larger. Here t counts from 2.19 Å above the channel's highest atom. Our DFT code's own output counts t from the input's dielectric_boundary, midway between the two sides, so it prints another value.", "with_relaxed_ions": {"method": "r²SCAN+rVV10, on 3×3 k-points with 0.026 eV of Fermi–Dirac smearing. A charged sheet over the film draws in 3×10¹² electrons per cm², and the values come from a straight line through the potential's change in the film. The ions relax in its field, at 0 K, with the film free along its normal and in shear but clamped in its plane. Constant forces cancel those that the first relaxation left.", "program": "Our DFT code (PAW, 500 eV)", "known_error": "The permittivity was a median of 4% from measurements at room temperature, on 39 crystals, but four of the five measured above 30 came out 18 to 110% too high. The inverse capacitance failed its check, and in trials on about 40 stacks a thicker film, a tighter relaxation or an electrode's finer k-mesh moved it by up to 0.8 m²/F, but for one that then fell into another structure.", "warnings": ["Some of these results are doubtful; see the notes after them."], "errors_from_the_lines_bend_and_any_leak_alone": {"permittivity": 0.3, "inverse_capacitance_m2_per_F": 0.06}, "static_permittivity": 25.1, "inverse_interface_capacitance_m2_per_F": 4.6, "added_oxide_thickness_A": 1.6, "notes_on_the_results": {"warnings": ["The gate stack's results may be inaccurate because the permittivity varies by 1.1% near the middle of the film. Use a thicker film of one material."]}}, "with_frozen_ions": {"method": "r²SCAN+rVV10, on 3×3 k-points with 0.026 eV of Fermi–Dirac smearing. A charged sheet over the film draws in 3×10¹² electrons per cm², and the values come from a straight line through the potential's change in the film. The ions are frozen.", "program": "Our DFT code (PAW, 500 eV)", "known_error": "The permittivity was 5% too high on average, against 36 measured crystals. This inverse capacitance wasn't compared with measurements. A k-mesh twice as fine moved it by up to 0.3 m²/F on ten electrodes. VASP repeated it within 0.5 on five of the six stacks that had a value in both codes.", "errors_from_the_lines_bend_and_any_leak_alone": {"permittivity": 0.02, "inverse_capacitance_m2_per_F": 0.2}, "electronic_permittivity": 4.42, "inverse_interface_capacitance_m2_per_F": 7.3, "added_oxide_thickness_A": 2.5}, "bulk_crystal": {"method": "The dielectric response of the film's bulk crystal in r²SCAN+rVV10, along the film's normal, at 0 K and in a fixed cell", "program": "our DFT code", "known_error": "Against measurements, the electronic value was 5% too high on average (41 crystals). The static one was a median of 5% off (43), but up to 60% too high where a mode is soft, and over three times too high in rutile.", "pressure_at_this_lattice_GPa": 0.3, "static_permittivity": 24.9, "electronic_permittivity": 4.42}, "structure": {"about": "As relaxed above. The first 140 atoms are the film's.", "cell_in_the_plane_A": [[-1.962, 10.195], [-7.848, -6.797]], "symbols": "O La O La O O La O La O O La O La O O La O La O O La O La O O La O La O O La O La O O La O La O O La O La O O La O La O O La O La O O La O La O O La O La O O La O La O O La O La O O La O La O O La O La O O La O La O O La O La O O La O La O O La O La O O La O La O O La O La O O La O La O O La O La O O La O La O O La O La O O La O La O Te Mo Te Te Mo Te Te Mo Te Te Mo Te Te Mo Te Te Mo Te Te Mo Te Te Mo Te Te Mo Te", "positions_A": "-5.85 -1.13 35.26; -3.89 -2.26 34.65; -5.85 -3.39 33.15; -5.85 -1.13 31.66; -3.89 -2.26 31.00; -5.85 -1.13 29.22; -3.89 -2.26 28.56; -5.85 -3.39 27.07; -5.85 -1.13 25.58; -3.89 -2.26 24.92; -5.85 -1.13 23.13; -3.89 -2.26 22.48; -5.86 -3.40 20.99; -5.86 -1.13 19.50; -3.90 -2.26 18.84; -5.86 -1.12 17.07; -3.90 -2.26 16.39; -5.84 -3.36 14.93; -5.85 -1.11 13.41; -3.89 -2.24 12.80; -7.82 2.27 35.26; -5.85 1.14 34.65; -7.82 0.01 33.15; -7.82 2.27 31.66; -5.85 1.14 31.01; -7.82 2.27 29.22; -5.85 1.14 28.56; -7.81 0.01 27.07; -7.82 2.27 25.58; -5.85 1.14 24.92; -7.82 2.27 23.13; -5.85 1.14 22.48; -7.82 0.00 20.99; -7.82 2.28 19.50; -5.86 1.14 18.85; -7.82 2.28 17.06; -5.85 1.14 16.40; -7.79 0.05 14.91; -7.81 2.25 13.41; -5.85 1.14 12.76; -3.89 2.27 35.26; -1.93 1.14 34.65; -3.89 0.01 33.15; -3.89 2.27 31.67; -1.93 1.14 31.00; -3.89 2.27 29.22; -1.93 1.14 28.56; -3.89 0.01 27.07; -3.89 2.27 25.58; -1.93 1.14 24.92; -3.89 2.27 23.13; -1.93 1.14 22.48; -3.88 0.00 20.99; -3.89 2.27 19.50; -1.92 1.14 18.83; -3.89 2.27 17.08; -1.94 1.14 16.39; -3.93 0.01 14.91; -3.91 2.28 13.40; -1.92 1.12 12.84; -5.85 5.67 35.26; -3.89 4.54 34.65; -5.85 3.41 33.15; -5.85 5.67 31.66; -3.89 4.54 31.00; -5.85 5.67 29.22; -3.89 4.54 28.56; -5.85 3.40 27.07; -5.85 5.67 25.58; -3.89 4.54 24.92; -5.85 5.67 23.14; -3.89 4.54 22.48; -5.86 3.42 20.99; -5.85 5.67 19.49; -3.89 4.54 18.84; -5.85 5.67 17.04; -3.89 4.52 16.40; -5.81 3.37 14.92; -5.84 5.69 13.41; -3.90 4.54 12.78; -7.82 -4.52 35.26; -7.82 4.54 34.65; -7.82 -6.79 33.15; -7.82 -4.52 31.66; -7.82 4.54 31.00; -7.82 -4.52 29.22; -7.82 4.54 28.56; 0.03 0.01 27.07; -7.82 -4.52 25.58; -7.82 4.54 24.92; -7.82 -4.52 23.14; -7.82 4.54 22.48; 0.03 0.01 20.99; -7.82 -4.52 19.48; -7.82 4.54 18.82; -7.82 -4.52 17.02; -7.81 4.54 16.38; 0.03 -0.02 14.92; -7.82 -4.53 13.45; -7.80 4.55 12.89; -1.93 5.67 35.26; -7.82 -2.26 34.65; -1.93 3.41 33.15; -1.93 5.67 31.66; -7.82 -2.26 31.00; -1.93 5.67 29.22; -7.82 -2.26 28.56; -1.93 3.40 27.07; -1.93 5.67 25.58; -7.82 -2.26 24.92; -1.93 5.67 23.14; -7.82 -2.26 22.48; -1.92 3.41 20.99; -1.93 5.67 19.49; -7.82 -2.26 18.83; -1.93 5.68 17.04; -7.81 -2.25 16.39; -1.97 3.39 14.92; -1.95 5.67 13.41; -7.84 -2.27 12.87; -1.93 -1.13 35.26; -1.93 7.94 34.65; -3.89 6.80 33.15; -1.93 -1.13 31.66; -1.93 7.94 31.00; -1.93 -1.13 29.22; -1.93 7.94 28.56; -3.89 6.80 27.07; -1.93 -1.13 25.58; -1.93 7.94 24.92; -1.93 -1.13 23.14; -1.93 7.93 22.48; -3.89 6.80 20.99; -1.93 -1.13 19.49; -1.93 7.94 18.83; -1.94 -1.13 17.05; -1.93 7.95 16.39; -3.89 6.80 14.88; -1.92 -1.13 13.40; -1.92 7.93 12.79; -5.13 3.22 6.01; -3.82 1.72 7.83; -5.14 3.23 9.66; -5.77 6.62 6.00; -4.47 5.11 7.83; -5.78 6.60 9.65; -4.47 -0.17 6.01; -3.18 -1.69 7.83; -4.47 -0.17 9.66; -2.51 5.51 6.00; -1.19 4.00 7.82; -2.50 5.50 9.66; -3.18 8.89 6.00; -1.86 7.39 7.84; -3.18 8.90 9.66; -1.87 2.11 6.01; -0.57 0.59 7.82; -1.85 2.12 9.65; -7.75 0.96 6.01; -6.43 -0.54 7.83; -7.75 0.97 9.66; -8.40 4.35 6.00; -7.10 2.85 7.83; -8.42 4.36 9.64; -7.08 -2.43 6.00; -5.78 -3.96 7.81; -7.07 -2.44 9.64"}, "run_times": ["structure search with the learned potential PET-MAD and D3 (194 atoms): 228 s on 16 vCPUs (AMD EPYC).", "r²SCAN+rVV10 relaxation of the stack in our DFT code (167 atoms): 435 s on 32 vCPUs (AMD EPYC).", "r²SCAN+rVV10 gating of the stack with frozen ions in our DFT code (167 atoms): 860 s on 32 vCPUs (AMD EPYC).", "r²SCAN+rVV10 gating of the stack with relaxed ions in our DFT code (167 atoms): 4,377 s on 60 vCPUs (Intel Xeon).", "r²SCAN+rVV10 dielectric response of the bulk crystal in our DFT code (5 atoms): 27 s on 16 vCPUs (AMD EPYC)."]}